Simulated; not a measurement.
{"formula": "C10H14Cl4", "space_group": "P2_1", "property": "relaxed structure and formation energy", "method": {"name": "r²SCAN+rVV10", "program": "dft", "known_error": "On molecular and organic crystals with hydrogen in our tests, none with a Hubbard U, it put 14 formation energies 0.1 eV per atom below their measured enthalpies, and made volumes 5% too small, on average. Its competing phases and elements may have used any of our builds. Put on one zero, their energies agreed within 0.13 meV per atom in nine of ten, but about one magnetic run in fifty ended in another state."}, "notes": ["The hull is built from a list of measured and predicted phases of these elements, in the same method. Most of those were relaxed by a learned potential and then loosely by DFT, which in a few left the potential's cell as it was.", "The formation energy leaves out zero-point energy, which matters with so much hydrogen.", "The cohesive energy is relative to free atoms, and not to free molecules.", "An organic compound can lie far above the hull and still keep, since its bonds change only over high barriers.", "The groups are judged by their atoms' distances, and leave out bonds to metals.", "A label such as C1 counts that element's sites, in the structure's order.", "The formation energy is relative to graphite, H₂ molecules and Cl₂ molecules.", "Our list of phases has no other structure of this formula, so none was compared.", "In a crystal of molecules, the gap in r²SCAN+rVV10 was typically 35 to 45% narrower than by G₀W₀ in our tests."], "values": {"formation_energy_eV_per_atom": -0.185, "energy_above_hull_meV_per_atom": 111, "cohesive_energy_eV_per_atom": 4.29, "band_gap_eV": 5.0, "gap_is_direct": true, "least_direct_gap_eV": 5.0, "density_g_per_cm3": 1.57, "volume_Å3_per_atom": 10.43, "magnetic_order": "none", "covalent_groups_of_non_metals_per_formula_unit": {"C10H14Cl4": 1}, "dimensions_of_bonding": 0, "is_polar": true, "nearest_neighbours_Å": {"C–H": 1.08, "C–C": 1.33, "C–Cl": 1.74}, "neighbours": {"C1 and C2": "1 H at 1.09 Å, 2 C at 1.52 to 1.54 Å (C–C–C 113°) and 1 Cl at 1.80 to 1.83 Å", "C3 and C7": "2 H at 1.09 Å (107° apart) and 2 C at 1.52 to 1.53 Å (C–C–C 110 to 119°)", "C4": "3 C (1 at 1.52 and 2 at 1.53 Å) and 1 Cl at 1.84 Å", "C5 and C10": "3 H at 1.09 Å and 1 C at 1.52 to 1.54 Å", "C6": "4 C (1 at 1.51, 1 at 1.53 and 2 at 1.54 Å)", "C8": "1 H at 1.09 Å and 2 C at 1.33 and 1.51 Å (C–C–C 127°)", "C9": "1 H at 1.08 Å, 1 C at 1.33 Å and 1 Cl at 1.74 Å (C–C–Cl 121°)", "H1, H2, H3, H4, H5, H6, H7, H8, H9, H10, H11, H12, H13 and H14": "1 C at 1.08 to 1.09 Å", "Cl1, Cl2, Cl3 and Cl4": "1 C at 1.74 to 1.84 Å"}, "lowest_mixture_of_other_formulas": [{"formula": "CH4", "space_group": "I-43m", "share_of_atoms": 0.446, "formation_energy_eV_per_atom": -0.258, "structure_is_from": "the Materials Project"}, {"formula": "HCl", "space_group": "Cmc2_1", "share_of_atoms": 0.286, "formation_energy_eV_per_atom": -0.632, "structure_is_from": "the Materials Project"}, {"formula": "C", "share_of_atoms": 0.268}], "energy_above_that_mixture_meV_per_atom": 111}, "structure": {"cell": {"a": 7.088, "b": 7.828, "c": 10.845, "beta": 103.98}, "sites": [["C", "2a", 0.0155, -0.0119, 0.173], ["C", "2a", 0.0779, 0.7311, 0.7061], ["C", "2a", 0.0809, 0.5384, 0.7216], ["C", "2a", 0.1269, 0.3063, 0.3275], ["C", "2a", 0.1263, 0.5, 0.3309], ["C", "2a", 0.2255, 0.0553, 0.1932], ["C", "2a", 0.2335, 0.2455, 0.2281], ["C", "2a", 0.2882, 0.0259, 0.0714], ["C", "2a", 0.3525, 0.1431, 0.0033], ["C", "2a", 0.3549, 0.9424, 0.2961], ["H", "2a", 0.0052, 0.4774, 0.6327], ["H", "2a", 0.0123, 0.8498, 0.1593], ["H", "2a", 0.0519, 0.5481, 0.2371], ["H", "2a", 0.0517, 0.5479, 0.4006], ["H", "2a", 0.1534, 0.7913, 0.7954], ["H", "2a", 0.1659, 0.3174, 0.1423], ["H", "2a", 0.2302, 0.4917, 0.7445], ["H", "2a", 0.2753, 0.5478, 0.355], ["H", "2a", 0.2701, 0.8953, 0.036], ["H", "2a", 0.2978, 0.9301, 0.3802], ["H", "2a", 0.3685, 0.815, 0.2582], ["H", "2a", 0.3846, 0.2878, 0.2574], ["H", "2a", 0.3768, 0.2768, 0.0272], ["H", "2a", 0.4996, 0.9982, 0.3264], ["Cl", "2a", 0.1379, 0.5688, 0.9766], ["Cl", "2a", 0.2202, 0.7915, 0.5963], ["Cl", "2a", 0.2549, 0.2346, 0.4869], ["Cl", "2a", 0.3948, 0.094, 0.8557]], "relaxed_in": "r²SCAN+rVV10", "before_relaxation": {"source": "a measured one from the Crystallography Open Database", "space_group": "P2_1", "cell": {"a": 7.269, "b": 8.03, "c": 11.055, "beta": 103.76}, "sites": [["C", "2a", 0.022, 0, 0.1756], ["C", "2a", 0.0627, 0.739, 0.7045], ["C", "2a", 0.0685, 0.551, 0.7194], ["C", "2a", 0.1381, 0.3083, 0.3264], ["C", "2a", 0.1405, 0.4987, 0.3301], ["C", "2a", 0.2258, 0.0616, 0.1923], ["C", "2a", 0.2391, 0.2481, 0.227], ["C", "2a", 0.2847, 0.0331, 0.0712], ["C", "2a", 0.35, 0.1426, 0.0053], ["C", "2a", 0.3531, 0.9509, 0.2919], ["H", "2a", 0.0014, 0.4999, 0.6431], ["H", "2a", 0.0231, 0.8805, 0.1722], ["H", "2a", 0.0758, 0.5412, 0.2501], ["H", "2a", 0.0777, 0.5367, 0.3922], ["H", "2a", 0.1265, 0.7854, 0.7833], ["H", "2a", 0.1903, 0.3107, 0.1523], ["H", "2a", 0.1974, 0.5131, 0.7371], ["H", "2a", 0.269, 0.5377, 0.3501], ["H", "2a", 0.2711, 0.9216, 0.039], ["H", "2a", 0.3167, 0.9631, 0.3694], ["H", "2a", 0.3386, 0.8367, 0.2657], ["H", "2a", 0.3709, 0.2756, 0.2553], ["H", "2a", 0.3731, 0.2542, 0.0365], ["H", "2a", 0.483, 0.9836, 0.3026], ["Cl", "2a", 0.1296, 0.5762, 0.9696], ["Cl", "2a", 0.1966, 0.7986, 0.5937], ["Cl", "2a", 0.2627, 0.2387, 0.4805], ["Cl", "2a", 0.398, 0.0918, 0.8625]]}}, "measured": ["Measured at 295 K: a = 7.269 Å, b = 8.030 Å, c = 11.055 Å and β = 103.76° (Rivera et al., Acta Crystallographica C, 1998; COD 2007310). The relaxed volume is 6.8% smaller. In the measured cell, the relaxed fractional coordinates put every atom but H within 0.17 Å of its measured place, and every H within 0.31 Å. A measured place of H is often rough, above all where it was found with X-rays, which hardly see H and put it too near the atom that it is bonded to."], "notes_on_the_results": {"notes": ["DFT reaches this structure both by itself and after a learned potential has taken the relaxation's first steps. No distortion of lower symmetry was looked for, except any that an order of spins or orbitals brings, so the crystal may be unstable against one.", "Its volume ends 7% smaller than in the measured structure from which it began. The calculation leaves out thermal and zero-point expansion.", "The strongest bonds, judged by their lengths, form separate C₁₀H₁₄Cl₄ groups, and the shortest contact between those is H–H at 2.23 Å. Between atoms other than H it is Cl–Cl at 3.38 Å.", "No moments survive from a start with parallel spins.", "The band gap is direct, at a point near k = (0, 0.33, 0). The valence bands are as high at the zone-boundary point k = (0, 0.5, 0), to within 0.01 eV. Here k is in the reciprocal axes of the conventional cell."]}, "run_times": {"relaxation_and_ground_state": ["The learned potential PET-MAD, first guess at the structure, which DFT may not use (56 atoms): 21 s on 4 vCPUs (Intel Xeon).", "r²SCAN+rVV10 single point, 2 runs (56 atoms, spin-polarised): 16 s (18 k-points) and 19 s (16 k-points) on 16 vCPUs (AMD EPYC).", "r²SCAN+rVV10 relaxation, 3 runs (56 atoms): from 23 s (12 k-points, 9 steps) to 43 s (18 k-points, 13 steps) on 16 vCPUs (AMD EPYC), summing to 90 s.", "r²SCAN+rVV10 single point with band energies, 3 runs (56 atoms, 24 k-points): from 12 s (bands at 8 k-points) to 40 s (bands at 69 k-points) on 16 vCPUs (AMD EPYC), summing to 74 s.", "Together these used 54 vCPU-minutes."]}}